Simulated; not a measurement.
{"formula": "YScC", "space_group": "P2_1/m", "property": "plasma frequency and Fermi velocity", "method": {"name": "r²SCAN+rVV10", "program": "The DFT code and BoltzTraP2 26.3.1", "known_error": "In our tests on 28 metals, its plasma frequencies missed the measured ones by 13% in the median and were mostly too high, most of all in the magnets Fe and FeSn, at 1.7 and 2.6 times the measured."}, "notes": ["BoltzTraP2 interpolated the bands from 476 irreducible k-points. The sums over the Fermi surface are at 300 K, without spin–orbit coupling. The plasma frequency is Drude's, unscreened. All electrons are taken to have one mean free path λ, which isn't calculated. Correlations that make electrons heavier are left out.", "These are the figures of the magnetic order that is given, and can change much with that order."], "caution": "The crystal's structure or ground state is in some doubt; see the notes after the results.", "values": {"plasma_frequency_eV": 2.45, "rms_fermi_velocity_1e5_m_per_s": 3.32, "resistivity_times_mean_free_path_1e-16_ohm_m2": 27.5, "lowest_plasma_frequency_eV": 1.62, "highest_plasma_frequency_eV": 2.8, "resistivity_times_mean_free_path_along_best_axis_1e-16_ohm_m2": 21.2, "resistivity_times_mean_free_path_along_worst_axis_1e-16_ohm_m2": 63.3, "spin_polarisation_of_current_percent": -10}, "structure": {"cell": {"a": 6.011, "b": 3.467, "c": 6.259, "beta": 110.09}, "sites": [["Y", "2e", 0.002, 0.25, 0.2703], ["Sc", "2e", 0.4917, 0.25, 0.7057], ["C", "2e", 0.7358, 0.25, 0.4949]], "relaxed_in": "r²SCAN+rVV10", "starting_structure": "a calculated one from the Alexandria database"}, "ground_state": {"method": "r²SCAN+rVV10", "program": "dft", "energy_above_hull_meV_per_atom": 32, "magnetic_order": "ferromagnetic", "kind_of_order_is_decided_in_this_method": false}, "notes_on_the_results": {"notes": ["The plasma frequency is 2.80 eV along b, 2.75 along a and 1.62 normal to the ab plane, with a root mean square of 2.45.", "The resistivity times λ is 21.2 × 10⁻¹⁶ Ω m² along b, 21.6 along a and 63.3 normal to the ab plane, with a harmonic mean of 27.5.", "The mean plasma frequency is 1.65 eV for the majority spin and 1.82 eV for the minority spin, which add in squares. In these sums the two spins have 0.20 and 0.22 states per eV and atom, with root-mean-square velocities of 3.24 and 3.40 × 10⁵ m/s. With one relaxation time, the current's spin polarisation is 10%, in favour of the minority spin.", "The remaining notes are on the crystal's structure and ground state.", "Another structure of this formula, one from Alexandria in space group C2/m, lies 19 meV per atom below the crystal.", "The magnetic order is undecided, since no order with opposed spins was tried. DFT often gives a metal weak moments that the real one lacks, so this one's may not be real."]}, "run_times": {"this_property": ["r²SCAN+rVV10 single point with band energies, 3 runs (6 atoms, 686 k-points, spin-polarised): from 18 s (bands at 320 k-points) to 21 s (bands at 476 k-points) on 16 vCPUs (AMD EPYC), summing to 58 s.", "BoltzTraP2, band interpolation and Boltzmann transport, 2 runs (6 atoms, 8 bands): 4 s (476 irreducible k-points) and 6 s (174 irreducible k-points) on 4 vCPUs (Intel Xeon).", "Together these used 16 vCPU-minutes."]}}